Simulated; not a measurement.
{"formula": "Gd2RuSi2", "space_group": "C2/m", "property": "band gap", "method": {"name": "HSE06, without phonons or spin–orbit coupling", "program": "dft", "known_error": "In our tests HSE06 closed several narrow gaps, of up to 0.3 eV, and an optical one of 0.75 eV. A zero can also be false where the real crystal has a lower symmetry."}, "notes": ["The remaining notes are on the crystal's structure and ground state.", "r²SCAN can choose the wrong magnetic order in a metal."], "caution": "The crystal's structure or ground state is in some doubt; see the notes after the results.", "structure": {"cell": {"a": 10.799, "b": 4.207, "c": 10.233, "beta": 119.71}, "sites": [["Gd", "4i", 0.0078, 0, 0.1791], ["Gd", "4i", 0.188, 0, 0.6011], ["Ru", "4i", 0.2737, 0, 0.1219], ["Si", "4i", 0.3444, 0, 0.9332], ["Si", "4i", 0.5033, 0, 0.6266]], "relaxed_in": "r²SCAN", "starting_structure": "a calculated one from the Open Quantum Materials Database"}, "values": {"band_gap_eV": 0.0}, "ground_state": {"method": "r²SCAN", "program": "dft", "energy_above_hull_meV_per_atom": 0, "band_gap_eV": 0.0, "magnetic_order": "antiferromagnetic", "kind_of_order_is_decided_in_this_method": false}, "notes_on_the_results": {"notes": ["The remaining notes are on the crystal's structure and ground state.", "The magnetic order is undecided, since the lowest states are too close to rank with confidence."]}, "run_times": {"this_property": ["HSE06 single point with band energies, 2 runs (20 atoms, 54 k-points, bands at 9 k-points, spin-polarised): 2.6 to 2.7 min each on 32 vCPUs (Intel Xeon).", "PBEsol+U single point, 2 runs (20 atoms, 12 k-points, spin-polarised): 14 to 16 s each on 4 vCPUs (Intel Xeon).", "PBEsol+U search for the lowest filling of the orbitals (20 atoms, 12 k-points, spin-polarised, light settings): 2.4 min on 4 vCPUs (Intel Xeon).", "Together these used 3.0 vCPU-hours."]}}